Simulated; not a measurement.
{"material": "amorphous SiO₂/largely crystalline HfO₂ with an oxide layer of 75% Y and 25% Nb", "family": "dipole layers between amorphous silica and largely crystalline hafnia", "design": {"dopant": "Nb", "codopant": "Y", "share": 75}, "added_cations_1e14_per_cm2": {"Nb": 1.81, "Y": 5.44}, "method": "Learned potentials made this structure. NEP89 quenched the two films, and PET-MAD relaxed them, and then, with every mass set to 25 u, melted the middle of the stack at 5000 K, held it at 3200 K for 4.5 ps, cooled it to 1400 K in 9 ps and then to 100 K, and relaxed it. r²SCAN at 500 eV (PAW, Γ point, dipole correction) then relaxed it for up to 12 steps, towards 0.12 eV/Å. Atoms tagged 0 stayed where the potentials put them, and those tagged 2 moved as one body. The undoped stacks' and crystalline oxides' values were calculated beforehand in the DFT code, with the same PAW files. A threshold shift is the vacuum step of a blank, which is the same stack with a layer of HfO₂, less this stack's.", "check_against_measurements": "This method missed its check: for six elements, differences between mean shifts were 0.32 V off, where 0.25 was allowed and predicting no change gives 0.44. That supports a large change's direction, and not its size. The other quantities are unchecked. No measured shift was compared for Nb. Measured with Y alone, in other stacks: −0.14 V for 0.1 nm of its oxide, and −0.22 V for 0.7 nm (Zheng et al., IEEE Transactions on Electron Devices, 2022).", "limits": "There is no silicon channel, gate metal or fixed charge, and the layer was put at the interface by hand. The potentials have no explicit long-range electrostatics. PET-MAD's energies favour large dipoles more than r²SCAN's do, so it probably exaggerates differences between layers. The slab's free faces can set its gap. The melt's height is fixed by an assumed volume for each oxide, which the added thickness mostly repeats.", "note": "This is one small glass. Its step scatters from glass to glass by 0.6 to 1.2 V, depending on the layer, so only the mean of many is a prediction. A state's shares are as the DFT code divides it among the atoms, and another division would give other shares.", "zero_of_the_shifts": "The blank only adds HfO₂ to HfO₂, which should shift nothing, yet its vacuum step lies 0.26 ± 0.05 V from that of the stack with no layer, for an unknown cause. So the zero of these shifts is unsure by about that much, and those from the blank were mostly more negative than the measured ones.", "threshold_shift_of_all_cells_V": {"mean": -0.374, "standard_error": 0.071, "cells": 128, "mean_from_the_stack_with_no_layer": -0.109}, "r2SCAN": {"vacuum_step_hafnia_less_silica_eV": -1.258, "slab_gap_eV": 3.58, "highest_filled_state_shares": {"Si": 0.03, "O": 0.95, "Hf": 0.0, "Nb": 0.0, "Y": 0.01}, "lowest_empty_state_shares": {"Si": 0.0, "O": 0.31, "Hf": 0.1, "Nb": 0.57, "Y": 0.02}, "threshold_shift_V": 0.297, "largest_force_left_eV_per_angstrom": 0.105, "dopants": {"Nb": {"effective_coordination_number": 4.74, "oxygen_bond_angstrom": 1.915, "share_of_its_oxygens_on_Si": 0.22, "share_of_its_oxygens_on_Hf": 0.67}, "Y": {"effective_coordination_number": 5.11, "oxygen_bond_angstrom": 2.267, "share_of_its_oxygens_on_Si": 0.44, "share_of_its_oxygens_on_Hf": 0.63}}, "Si_O_Si_bridges": 42, "oxygens_on_one_Si": 12, "O_O_bonds": 0}, "structure_from_the_learned_potentials": {"cell_angstrom": [10.5, 10.5, 29.0], "elements": "Si O Si O O Si Si O Si O O O O Si O Si O O O O Si O Si O O Si Si Si O O O O Si O O Si O O O Si O O O Si O Si O O O O O O O Si Si O O O O O O O Si Si Si O Si O O Si O O Hf Hf Hf Hf Hf O O O Hf Hf O Hf Hf O O O O O O Hf O O O O O O Hf Hf O Hf O O O O O O Hf O O O Hf O Hf O Hf Hf O O O O O Hf O Hf O O O O O Hf Hf O Hf Hf O O O O O O O O O Nb O O Y O O O Y Y O O O Y Y Nb O O O O Y O", "tags": "1111001010010000000001011110000101010010101000101011001100011111111100112221222221112211211212121111121211121212221211212212121212211221211121221111111111111111111111", "positions_angstrom": [[7.25, 4.807, 8.895], [5.829, 2.145, 11.697], [8.743, 9.43, 13.967], [9.058, 10.294, 12.587], [0.617, 8.298, 5.563], [5.634, 7.336, 8.244], [6.37, 3.676, 11.537], [6.863, 6.361, 8.693], [9.237, 9.971, 10.984], [8.092, 10.269, 7.64], [0.619, 5.64, 5.699], [4.914, 8.138, 9.488], [3.835, 1.949, 5.073], [0.667, 4.243, 6.529], [4.625, 6.351, 7.418], [8.202, 0.136, 6.045], [4.425, 3.103, 7.314], [7.179, 9.641, 5.233], [0.771, 4.534, 8.127], [8.822, 2.155, 8.274], [4.677, 1.736, 8.153], [6.206, 4.137, 9.979], [8.435, 2.931, 6.907], [2.588, 9.543, 9.47], [7.923, 3.725, 12.02], [3.397, 8.875, 13.209], [4.4, 1.614, 11.091], [1.352, 7.004, 6.159], [7.817, 1.752, 5.922], [5.42, 7.312, 5.072], [9.778, 3.491, 6.207], [0.182, 10.236, 10.322], [3.579, 0.453, 5.716], [7.71, 10.151, 15.0], [2.006, 3.444, 6.096], [3.901, 9.13, 10.302], [9.753, 10.49, 5.565], [1.272, 7.04, 7.792], [3.542, 8.381, 11.681], [5.799, 8.831, 5.638], [4.575, 0.02, 10.909], [2.869, 7.014, 5.61], [0.085, 5.95, 18.842], [7.788, 0.97, 8.688], [6.238, 1.427, 8.477], [0.658, 9.84, 6.061], [8.663, 4.654, 9.639], [2.009, 0.063, 5.506], [0.071, 6.492, 9.897], [0.725, 9.852, 7.67], [8.116, 0.361, 10.168], [8.821, 7.893, 16.646], [3.978, 0.544, 7.294], [3.627, 3.347, 5.919], [10.031, 7.104, 11.27], [1.534, 1.519, 9.012], [5.976, 8.555, 7.231], [4.214, 4.76, 5.32], [7.401, 4.099, 7.43], [0.785, 7.347, 12.262], [9.061, 8.346, 10.917], [4.059, 2.145, 9.588], [1.602, 6.447, 13.368], [1.244, 5.918, 8.946], [9.172, 4.384, 11.153], [4.63, 9.495, 14.001], [1.26, 10.461, 9.093], [9.118, 5.874, 11.924], [4.566, 9.791, 5.155], [4.319, 6.324, 5.815], [0.017, 3.598, 11.22], [2.464, 5.342, 9.77], [6.798, 4.4, 22.397], [9.386, 2.647, 23.495], [4.135, 9.649, 23.488], [3.824, 4.006, 13.487], [9.388, 9.646, 23.493], [8.239, 0.9, 23.921], [5.389, 6.148, 21.912], [2.667, 6.149, 22.108], [1.552, 4.4, 22.399], [2.203, 6.32, 19.264], [9.233, 1.508, 16.418], [2.985, 2.614, 19.763], [9.385, 6.145, 23.495], [5.429, 4.402, 23.872], [2.183, 4.41, 20.166], [7.934, 6.43, 18.785], [0.179, 7.902, 23.861], [3.901, 5.002, 15.2], [0.5, 0.021, 17.591], [1.552, 7.9, 22.392], [5.185, 1.272, 16.765], [8.237, 4.4, 23.923], [1.11, 7.771, 20.337], [0.178, 4.395, 23.869], [5.44, 8.077, 17.551], [4.73, 2.923, 18.936], [6.084, 5.871, 19.589], [8.226, 3.285, 16.382], [7.302, 1.191, 20.254], [6.801, 7.895, 22.393], [2.771, 8.714, 18.855], [2.665, 2.652, 22.111], [5.818, 5.345, 17.631], [1.457, 1.484, 15.605], [5.595, 4.652, 12.597], [0.14, 2.642, 21.913], [1.131, 9.682, 19.395], [7.919, 6.146, 22.101], [7.343, 10.309, 17.894], [5.386, 2.658, 21.912], [6.802, 0.9, 22.393], [2.664, 9.65, 22.1], [9.503, 7.102, 19.907], [5.428, 0.901, 23.86], [6.032, 1.185, 18.555], [4.77, 8.697, 19.334], [8.239, 7.892, 23.921], [7.476, 2.864, 18.163], [7.914, 2.651, 22.107], [2.988, 7.903, 23.918], [4.164, 6.613, 19.573], [4.135, 2.651, 23.498], [8.272, 5.347, 15.824], [1.549, 0.899, 22.394], [6.431, 7.816, 20.262], [2.988, 0.898, 23.919], [1.815, 0.917, 20.221], [0.137, 9.651, 21.908], [5.429, 7.9, 23.864], [7.052, 6.893, 16.846], [8.422, 2.737, 19.968], [2.988, 4.403, 23.928], [4.137, 6.15, 23.497], [8.977, 9.897, 16.998], [5.388, 9.645, 21.905], [2.13, 9.936, 13.4], [10.121, 9.576, 14.959], [9.709, 8.864, 19.023], [0.144, 6.145, 21.914], [2.893, 7.426, 13.881], [0.179, 0.895, 23.867], [7.911, 9.647, 22.111], [4.154, 2.415, 14.558], [0.511, 2.163, 17.272], [2.265, 2.667, 17.895], [2.225, 5.055, 12.837], [1.874, 3.269, 10.207], [3.276, 2.471, 11.892], [4.642, 0.158, 19.435], [6.707, 2.96, 15.27], [3.87, 7.133, 15.989], [7.486, 6.004, 13.778], [7.166, 4.332, 20.348], [2.474, 9.065, 16.052], [2.239, 6.27, 17.313], [5.718, 0.806, 14.785], [4.634, 3.439, 16.607], [1.439, 10.19, 15.14], [0.667, 6.268, 14.639], [10.107, 2.321, 18.963], [10.341, 3.81, 16.613], [8.389, 7.91, 13.645], [10.437, 6.093, 16.562], [6.054, 6.86, 15.136]]}, "structure_after_r2SCAN": {"cell_angstrom": [10.5, 10.5, 29.0], "elements": "Si O Si O O Si Si O Si O O O O Si O Si O O O O Si O Si O O Si Si Si O O O O Si O O Si O O O Si O O O Si O Si O O O O O O O Si Si O O O O O O O Si Si Si O Si O O Si O O Hf Hf Hf Hf Hf O O O Hf Hf O Hf Hf O O O O O O Hf O O O O O O Hf Hf O Hf O O O O O O Hf O O O Hf O Hf O Hf Hf O O O O O Hf O Hf O O O O O Hf Hf O Hf Hf O O O O O O O O O Nb O O Y O O O Y Y O O O Y Y Nb O O O O Y O", "tags": "1111001010010000000001011110000101010010101000101011001100011111111100112221222221112211211212121111121211121212221211212212121212211221211121221111111111111111111111", "positions_angstrom": [[7.228, 4.801, 8.884], [5.781, 2.067, 11.631], [8.668, 9.214, 13.882], [9.004, 10.15, 12.56], [0.617, 8.298, 5.563], [5.634, 7.336, 8.244], [6.319, 3.594, 11.482], [6.863, 6.361, 8.693], [9.203, 9.89, 10.951], [8.092, 10.269, 7.64], [0.619, 5.64, 5.699], [4.907, 8.114, 9.485], [3.835, 1.949, 5.073], [0.667, 4.243, 6.529], [4.625, 6.351, 7.418], [8.202, 0.136, 6.045], [4.425, 3.103, 7.314], [7.179, 9.641, 5.233], [0.771, 4.534, 8.127], [8.822, 2.155, 8.274], [4.677, 1.736, 8.153], [6.17, 4.108, 9.94], [8.435, 2.931, 6.907], [2.555, 9.497, 9.449], [7.867, 3.663, 11.954], [3.345, 8.718, 13.172], [4.343, 1.532, 11.062], [1.352, 7.004, 6.159], [7.817, 1.752, 5.922], [5.42, 7.312, 5.072], [9.778, 3.491, 6.207], [0.156, 10.177, 10.317], [3.579, 0.453, 5.716], [7.623, 9.886, 14.931], [2.006, 3.444, 6.096], [3.852, 9.063, 10.285], [9.753, 10.49, 5.565], [1.272, 7.04, 7.792], [3.463, 8.273, 11.625], [5.799, 8.831, 5.638], [4.521, -0.054, 10.898], [2.869, 7.014, 5.61], [-0.171, 5.636, 18.723], [7.788, 0.97, 8.688], [6.238, 1.427, 8.477], [0.658, 9.84, 6.061], [8.643, 4.624, 9.612], [2.009, 0.063, 5.506], [0.081, 6.427, 9.894], [0.725, 9.852, 7.67], [8.1, 0.324, 10.157], [8.612, 7.571, 16.54], [3.978, 0.544, 7.294], [3.627, 3.347, 5.919], [9.997, 7.027, 11.252], [1.52, 1.492, 9.056], [5.976, 8.555, 7.231], [4.214, 4.76, 5.32], [7.401, 4.099, 7.43], [0.734, 7.262, 12.269], [9.042, 8.266, 10.843], [4.034, 2.11, 9.577], [1.568, 6.297, 13.306], [1.266, 5.908, 8.937], [9.141, 4.307, 11.115], [4.606, 9.369, 13.874], [1.239, 10.435, 9.104], [9.105, 5.78, 11.888], [4.566, 9.791, 5.155], [4.319, 6.324, 5.815], [-0.039, 3.486, 11.192], [2.494, 5.325, 9.739], [6.484, 4.047, 22.285], [9.072, 2.294, 23.384], [3.821, 9.296, 23.377], [3.756, 3.873, 13.425], [9.074, 9.294, 23.381], [7.925, 0.547, 23.809], [5.075, 5.795, 21.801], [2.354, 5.796, 21.996], [1.238, 4.047, 22.288], [1.957, 5.98, 19.201], [9.118, 1.201, 16.332], [2.748, 2.278, 19.719], [9.071, 5.793, 23.383], [5.115, 4.05, 23.76], [1.911, 4.066, 20.09], [7.682, 6.1, 18.686], [-0.135, 7.549, 23.75], [3.653, 4.776, 15.164], [0.343, -0.316, 17.469], [1.238, 7.547, 22.28], [5.093, 1.204, 16.607], [7.924, 4.047, 23.812], [0.834, 7.431, 20.235], [-0.136, 4.042, 23.758], [5.258, 7.723, 17.496], [4.491, 2.626, 18.9], [5.838, 5.495, 19.435], [8.066, 2.978, 16.211], [7.054, 0.857, 20.132], [6.487, 7.542, 22.282], [2.537, 8.346, 18.786], [2.351, 2.299, 22.0], [5.568, 4.999, 17.481], [1.4, 1.217, 15.604], [5.526, 4.543, 12.551], [-0.174, 2.289, 21.802], [0.908, 9.343, 19.274], [7.605, 5.793, 21.99], [7.135, 10.038, 17.726], [5.072, 2.305, 21.801], [6.488, 0.547, 22.282], [2.351, 9.298, 21.989], [9.254, 6.791, 19.787], [5.114, 0.548, 23.749], [5.828, 0.914, 18.414], [4.548, 8.358, 19.252], [7.925, 7.54, 23.809], [7.316, 2.543, 18.034], [7.6, 2.298, 21.995], [2.674, 7.55, 23.807], [3.922, 6.239, 19.441], [3.822, 2.298, 23.386], [8.102, 5.054, 15.709], [1.235, 0.546, 22.282], [6.171, 7.454, 20.17], [2.674, 0.545, 23.808], [1.581, 0.567, 20.113], [-0.177, 9.298, 21.796], [5.115, 7.547, 23.753], [6.852, 6.554, 16.739], [8.184, 2.398, 19.86], [2.674, 4.05, 23.817], [3.823, 5.797, 23.386], [8.776, 9.583, 16.871], [5.074, 9.292, 21.794], [2.055, 9.736, 13.42], [10.029, 9.275, 14.89], [9.477, 8.552, 18.907], [-0.17, 5.792, 21.803], [2.878, 7.243, 13.816], [-0.135, 0.542, 23.756], [7.597, 9.294, 22.0], [4.078, 2.278, 14.479], [0.293, 1.853, 17.194], [2.077, 2.428, 17.831], [2.17, 4.921, 12.701], [1.846, 3.265, 10.219], [3.211, 2.363, 11.869], [4.433, -0.184, 19.216], [6.944, 2.527, 14.785], [3.675, 6.84, 15.985], [7.369, 5.814, 13.666], [6.899, 3.972, 20.239], [2.418, 8.802, 16.026], [2.025, 5.903, 17.258], [5.687, 0.677, 14.635], [4.026, 3.131, 16.63], [1.339, 9.92, 15.15], [0.668, 6.065, 14.597], [9.915, 1.993, 18.885], [10.164, 3.504, 16.489], [8.286, 7.717, 13.502], [10.262, 5.783, 16.443], [5.886, 6.578, 15.02]]}, "run_times": ["melt and quench of 2 cells with the learned potential PET-MAD, 64 runs (166 atoms): 2,129 to 5,341 s each on 4 vCPUs (AMD EPYC, Intel Xeon).", "r²SCAN relaxation, 128 runs (166 atoms): 112 to 781 s each on 16 vCPUs (AMD EPYC, Intel Xeon).", "HSE06 single point, 4 runs (166 atoms): 390 to 720 s each on 16 vCPUs (AMD EPYC, Intel Xeon)."]}